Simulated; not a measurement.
{"formula": "Ca2RuRh3Si4", "space_group": "P-4m2", "property": "optical response and colour of a metal", "method": {"name": "r²SCAN", "program": "dft", "known_error": "In our tests on 21 metals, its reflectance near 633 nm missed the measured one by 4 percentage points in the median, but by 19 to 28 in copper, TiN and AuAl₂, and in an earlier test by 38 in VN."}, "notes": ["The spectrum is that of independent particles, without local fields or spin–orbit coupling. The free electrons' damping isn't calculated, but taken as 0.1 eV. The transitions between bands are smeared by 0.1 eV, and their lifetimes, which would smooth peaks and dips, are left out.", "A reflectance is a flat surface's at normal incidence, and the colour is that of its mirror reflection in daylight. They and ε are means over polarisations. The film is free-standing and has that mean ε, and the sunlight is AM1.5G. The sphere is far smaller than the wavelength, and a value for a range is a mean over photon energy.", "The lowest plasmon is taken as the first energy at which ε₁ rises through zero with an ε₂ under 2, or under 5 if that zero is sharp. The strongest peak of energy loss can lie far higher. Over 8 eV ε₁ often grazes zero, so the plasmon can be many eV wide, and another zero could have counted. Its energy hasn't been tested against measurement."], "values": {"unscreened_plasma_energy_of_free_electrons_eV": 4.04, "least_unscreened_plasma_energy_over_polarisations_eV": 3.8, "polarisation_of_plasmon_and_onset": "along c", "lowest_plasmon_eV": 14.74, "interband_onset_eV": null, "reflectance_percent": {"450 nm": 44, "550 nm": 49, "633 nm": 48, "650 nm": 48}, "permittivity_at_633_nm": {"ε1": 1.2, "ε2": 16}, "interband_ε2": {"0.5 eV": 33, "0.75 eV": 31, "1 eV": 24, "1.25 eV": 17, "1.5 eV": 15, "2 eV": 16, "3 eV": 11, "5 eV": 5.7}, "colour_CIELAB": {"L*": 75, "a*": -1, "b*": 4, "C*": 5}, "sunlight_absorbed_by_an_opaque_piece_percent": 46, "daylight_through_a_10_nm_film_percent": 30, "width_of_hyperbolic_range_eV": 0.0, "absorption_of_a_small_sphere_in_water_um2_per_um3": {"400 to 700 nm": 19, "700 to 1350 nm": 7.6}, "mean_interband_ε2_from_800_to_2500_nm": 24}, "structure": {"cell": {"a": 4.103, "c": 9.913}, "sites": [["Ca", "2g", 0, 0.5, 0.2475], ["Ru", "1a", 0, 0, 0], ["Rh", "1b", 0.5, 0.5, 0], ["Rh", "1c", 0.5, 0.5, 0.5], ["Rh", "1d", 0, 0, 0.5], ["Si", "2g", 0, 0.5, 0.6226], ["Si", "2g", 0, 0.5, 0.8823]], "relaxed_in": "r²SCAN", "starting_structure": "a guess, made by putting other elements into another crystal's structure, and relaxing or resizing it with learned potentials"}, "ground_state": {"method": "r²SCAN", "program": "dft", "energy_above_hull_meV_per_atom": 2, "magnetic_order": "none"}, "notes_on_the_results": {"notes": ["The free electrons' plasma energy is 4.04 eV (3.8 across c and 4.5 along c). The plasmon is given for light polarised along c, where the crystal conducts best. That polarisation's ε₁ first rises through zero at 1.82 eV, but with an ε₂ of 7.5 that is too damped to count as a plasmon. The lowest zero that is sharp, or has little loss, is the plasmon at 14.74 eV.", "For light polarised along c, the ε₂ of the transitions between bands is already over 1 at 0.3 eV, the lowest energy that is looked at, so no onset is given. A clear window, in which it stays under 1 just above the plasmon, is looked for only where the plasmon lies under 5 eV.", "At 633 nm, by axis, ε is 1.0 + 20i across c and 1.7 + 8.9i along c. Depending on the polarisation, it reflects 53% across c and 37% along c, a contrast of 16 points.", "The absorption of a small sphere of it in water has no strong, clear peak between 0.5 and 5 eV, but rises to 63 μm² per μm³ by 5 eV. The sphere's plasmon needs ε₁ near −3.5 and a small ε₂.", "From 3.96 eV to 5.00 eV, ε₁ is negative for one polarisation and positive for another, and that is the widest of several such stretches. But to count as hyperbolic it has to be larger in size than ε₂ in both, and no such range is 0.05 eV wide. Within that stretch it comes nearest at 4.48 eV, where ε is −1.9 + 6.6i across c and 2.6 + 8.2i along c."]}, "run_times": {"this_property": ["r²SCAN single point with independent-particle optics (10 atoms, 384 k-points, 192-point k-mesh for the optics, 134 bands, k·p interpolation between the k-points): 1.7 min on 4 vCPUs (AMD EPYC)."]}}